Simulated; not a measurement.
{"formula": "YIn2CrS6", "space_group": "R3", "property": "Bader charges", "method": {"name": "r²SCAN, with Bader's analysis of the density", "program": "our DFT code", "known_error": "In our tests on over 100 crystals, our DFT code's and VASP's mean charges of an element differed by 0.01 e in the median, and by about 0.3 e at most, in perchlorates, where our DFT code's match a calculation with all the electrons."}, "notes": ["A Bader charge is not an oxidation state: in a salt it's usually smaller, and in an alloy it also counts how the atoms share the space.", "Our own script averages the atoms' charges, and gives any maximum of the density on a bond between two like atoms of a non-metal or metalloid to those atoms.", "The remaining notes are on the crystal's structure and ground state.", "r²SCAN can choose the wrong magnetic order, or give one to a crystal that really has none."], "caution": "The crystal's structure or ground state is in some doubt; see the notes after the results.", "values": {"mean_charges_e": {"Y": 2.05, "In": 1.43, "Cr": 1.46, "S": -1.06}, "mean_basin_volumes_Å3": {"Y": 14.4, "In": 16.0, "Cr": 10.0, "S": 26.8}}, "structure": {"cell": {"a": 6.528, "c": 17.646}, "sites": [["Y", "3a", 0, 0, 0], ["In", "3a", 0, 0, 0.2007], ["In", "3a", 0, 0, 0.7114], ["Cr", "3a", 0, 0, 0.508], ["S", "9b", 0.0275, 0.6938, 0.1016], ["S", "9b", 0.0488, 0.3772, 0.261]], "relaxed_in": "r²SCAN", "starting_structure": "a calculated one from the Alexandria database"}, "ground_state": {"method": "r²SCAN", "program": "our DFT code", "energy_above_hull_meV_per_atom": 64, "magnetic_order": "antiferromagnetic"}, "notes_on_the_results": {"notes": ["The remaining notes are on the crystal's structure and ground state.", "Without a U, the gap in r²SCAN of a compound with moments on an open d shell can be several times too narrow."]}, "run_times": {"this_property": ["Our DFT code, r²SCAN single point with Bader charges (20 atoms, 108 k-points, spin-polarised): 90 s on 16 vCPUs (AMD EPYC)."]}}